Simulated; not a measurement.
{"formula": "RuCuAl", "space_group": "Cmmm", "property": "relaxed structure and formation energy", "method": {"name": "r²SCAN", "program": "dft", "known_error": "On alloys and other crystals with few anions or none in our tests, it missed measured formation enthalpies by 0.05 eV per atom and volumes by 1.5% on average. Its competing phases and elements may have used any of our builds. Put on one zero, their energies agreed within 0.13 meV per atom in nine of ten, but about one magnetic run in fifty ended in another state."}, "notes": ["A learned potential took the relaxation's first steps, and DFT finished it. No distortion of lower symmetry was looked for, except any that an order of spins or orbitals brings, so the crystal may be unstable against one.", "The hull is built from a list of measured and predicted phases of these elements, in the same method. Most of those were relaxed by a learned potential and then loosely by DFT, which in a few left the potential's cell as it was.", "In our tests the cohesive energies of 22 transition metals missed by 0.4 eV per atom on average, and a compound carries its elements' errors in proportion.", "The states at the Fermi level are averaged over about 0.1 eV.", "A label such as Cu1 counts that element's sites, in the structure's order.", "The formation energy is relative to hcp Ru, fcc Cu and fcc Al.", "Our list of phases has no other structure of this formula, so none was compared."], "values": {"formation_energy_eV_per_atom": -0.385, "energy_above_hull_meV_per_atom": 90, "cohesive_energy_eV_per_atom": 4.98, "band_gap_eV": 0.0, "states_at_fermi_level_per_eV_per_atom": 0.42, "unenhanced_sommerfeld_coefficient_mJ_per_K2_per_mol_of_atoms": 1.0, "density_g_per_cm3": 8.26, "volume_Å3_per_atom": 12.84, "magnetic_order": "none", "dimensions_of_bonding": 3, "is_polar": false, "nearest_neighbours_Å": {"Ru–Cu": 2.52, "Cu–Cu": 2.53, "Ru–Al": 2.53}, "neighbours": {"Ru": "4 Cu (2 at 2.52 and 2 at 2.82 Å), 6 Al (4 at 2.53 and 2 at 2.62 Å) and 4 Ru (2 at 3.01 and 2 at 3.09 Å)", "Cu1": "4 Cu at 2.53 Å, 4 Al at 2.63 Å and 4 Ru at 2.82 Å", "Cu2": "4 Ru at 2.52 Å, 4 Cu at 2.53 Å and 4 Al at 2.92 Å", "Al": "6 Ru (4 at 2.53 and 2 at 2.62 Å), 4 Cu (2 at 2.63 and 2 at 2.92 Å) and 2 Al at 2.81 Å"}, "lowest_mixture_of_other_formulas": [{"formula": "RuAl", "space_group": "Pm-3m", "share_of_atoms": 0.667, "formation_energy_eV_per_atom": -0.712, "structure_is_from": "the Materials Project"}, {"formula": "Cu", "share_of_atoms": 0.333}], "energy_above_that_mixture_meV_per_atom": 90}, "structure": {"cell": {"a": 4, "b": 12.469, "c": 3.089}, "sites": [["Ru", "4i", 0, 0.3401, 0], ["Cu", "2a", 0, 0, 0], ["Cu", "2c", 0.5, 0, 0.5], ["Al", "4j", 0, 0.1707, 0.5]], "relaxed_in": "r²SCAN", "before_relaxation": {"source": "a calculated one from the Alexandria database", "space_group": "Cmmm", "cell": {"a": 4.035, "b": 12.618, "c": 3.115}, "sites": [["Ru", "4i", 0, 0.3395, 0], ["Cu", "2a", 0, 0, 0], ["Cu", "2c", 0.5, 0, 0.5], ["Al", "4j", 0, 0.1705, 0.5]]}}, "notes_on_the_results": {"notes": ["No lower state came from starting with parallel or opposed spins."]}, "run_times": {"relaxation_and_ground_state": ["The learned potential PET-MAD, first guess at the structure, which DFT may not use (6 atoms): 15 s on 4 vCPUs (Intel Xeon).", "r²SCAN single point, 11 runs: from 6 s (6 atoms, 384 k-points, light settings) to 26 s (12 atoms, 192 k-points, spin-polarised, light settings) on 4 vCPUs (AMD EPYC), summing to 2.8 min.", "r²SCAN relaxation (6 atoms, 480 k-points, 5 steps): 17 s on 4 vCPUs (AMD EPYC).", "r²SCAN single point with band energies (6 atoms, 560 k-points, bands at 432 k-points): 7 s on 16 vCPUs (AMD EPYC).", "Together these used 15 vCPU-minutes."]}}